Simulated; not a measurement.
{"formula": "Ca3Ni4Si4", "space_group": "I-43m", "property": "relaxed structure and formation energy", "method": {"name": "r²SCAN", "program": "dft", "known_error": "On alloys and other crystals with few anions or none in our tests, it missed measured formation enthalpies by 0.05 eV per atom and volumes by 1.5% on average. Its competing phases and elements may have used one too. Put on one zero, their energies agreed within 0.13 meV per atom in nine of ten, but about one magnetic run in fifty ended in another state."}, "notes": ["A learned potential took the relaxation's first steps, and DFT finished it. No distortion of lower symmetry was looked for, except any that an order of spins or orbitals brings, so the crystal may be unstable against one.", "The hull is built from a list of measured and predicted phases of these elements, in the same method. Most of those were relaxed by a learned potential and then loosely by DFT, which in a few left the potential's cell as it was.", "In our tests the cohesive energies of 22 transition metals missed by 0.4 eV per atom on average, and a compound carries its elements' errors in proportion.", "The states at the Fermi level are averaged over about 0.1 eV.", "The formation energy is relative to fcc Ca, ferromagnetic fcc Ni and diamond Si.", "Our list of phases has no other structure of this formula, so none was compared."], "structure": {"cell": {"a": 7.15}, "sites": [["Ca", "6b", 0, 0.5, 0.5], ["Ni", "8c", 0.1335, 0.1335, 0.1335], ["Si", "8c", 0.3134, 0.3134, 0.3134]], "relaxed_in": "r²SCAN", "before_relaxation": {"source": "a calculated one from the Alexandria database", "space_group": "I-43m", "cell": {"a": 7.204}, "sites": [["Ca", "6b", 0, 0.5, 0.5], ["Ni", "8c", 0.1338, 0.1338, 0.1338], ["Si", "8c", 0.3135, 0.3135, 0.3135]]}}, "values": {"formation_energy_eV_per_atom": -0.614, "energy_above_hull_meV_per_atom": 8, "cohesive_energy_eV_per_atom": 4.57, "band_gap_eV": 0.0, "states_at_fermi_level_per_eV_per_atom": 0.6, "unenhanced_sommerfeld_coefficient_mJ_per_K2_per_mol_of_atoms": 1.41, "density_g_per_cm3": 4.25, "volume_Å3_per_atom": 16.62, "magnetic_order": "none", "dimensions_of_bonding": 3, "is_polar": false, "nearest_neighbours_Å": {"Ni–Si": 2.23, "Ca–Si": 2.93}, "neighbours": {"Ca": "8 Si (4 at 2.93 and 4 at 3.44 Å), 4 Ni at 2.95 Å and 4 Ca at 3.58 Å", "Ni": "4 Si (1 at 2.23 and 3 at 2.35 Å), 3 Ni at 2.70 Å and 3 Ca at 2.95 Å", "Si": "4 Ni (1 at 2.23 and 3 at 2.35 Å) and 6 Ca (3 at 2.93 and 3 at 3.44 Å)"}, "shortest_distances_of_other_pairs_Å": {"Si–Si": 3.77}, "lowest_mixture_of_other_formulas": [{"formula": "CaNiSi", "space_group": "P2_1/c", "share_of_atoms": 0.545, "formation_energy_eV_per_atom": -0.596, "structure_is_by_analogy": true}, {"formula": "CaNi2Si2", "space_group": "I4/mmm", "share_of_atoms": 0.455, "formation_energy_eV_per_atom": -0.653, "structure_is_from": "the Materials Project"}], "energy_above_that_mixture_meV_per_atom": 8}, "notes_on_the_results": {"notes": ["The relaxed crystal is itself among the listed phases, one from Alexandria.", "No lower state came from starting with parallel or opposed spins."]}, "run_times": {"relaxation_and_ground_state": ["The learned potential PET-OMat, first guess at the structure, which DFT may not use (11 atoms): 9 s on 4 vCPUs (AMD EPYC).", "r²SCAN single point, 8 runs: from 9 s (11 atoms, 6×6×6 k-mesh, light settings) to 30 s (11 atoms, 6×6×6 k-mesh, spin-polarised, light settings) on 4 vCPUs (AMD EPYC), summing to 2.4 min.", "r²SCAN single point, 3 runs (22 atoms, 108 k-points, spin-polarised, light settings): 14 to 23 s each on 16 vCPUs (AMD EPYC), summing to 58 s.", "r²SCAN relaxation (11 atoms, 6×6×6 k-mesh, 4 steps): 17 s on 4 vCPUs (AMD EPYC).", "r²SCAN single point with band energies (11 atoms, 7×7×7 k-mesh, bands at 68 k-points): 32 s on 4 vCPUs (AMD EPYC).", "Together these used 29 vCPU-minutes."]}}